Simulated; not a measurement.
{"formula": "Yb8Ge3Sb5", "space_group": "I4/mmm", "property": "a calculation that gave no result", "of": {"calculation": "the analysis of the Fermi level"}, "method": {"name": "the analysis of the Fermi level, for the crystal as relaxed in r²SCAN+rVV10", "program": "dft"}, "notes": ["The remaining notes are on the crystal's structure and ground state.", "r²SCAN binds trivalent Yb too weakly, by about 0.6 eV for each Yb atom beyond its usual error, and divalent YbCl₂ by 0.4, in our tests against measurement.", "r²SCAN puts ytterbium's filled 4f states too high, which often closes a gap, and then makes its magnetic order unreliable."], "caution": "The crystal's structure or ground state is in some doubt; see the notes after the results.", "structure": {"cell": {"a": 15.793, "c": 6.76}, "sites": [["Yb", "8h", 0.375, 0.375, 0], ["Yb", "8i", 0.1859, 0, 0], ["Yb", "16k", 0.1461, 0.6461, 0.25], ["Ge", "4d", 0, 0.5, 0.25], ["Ge", "8i", 0.3815, 0, 0], ["Sb", "4e", 0, 0, 0.2424], ["Sb", "8h", 0.195, 0.195, 0], ["Sb", "8j", 0.2319, 0.5, 0]], "relaxed_in": "r²SCAN+rVV10", "starting_structure": "a measured one from the Crystallography Open Database"}, "ground_state": {"method": "r²SCAN+rVV10", "program": "dft", "energy_above_hull_meV_per_atom": 5, "magnetic_order": "ferrimagnetic", "kind_of_order_is_decided_in_this_method": false}, "notes_on_the_results": {"notes": ["The DFT code has no result, since this run didn't finish.", "The remaining notes are on the crystal's structure and ground state.", "The magnetic order is undecided, since the lowest states are too close to rank with confidence. DFT often gives a metal weak moments that the real one lacks, so this one's may not be real.", "Its moment on Yb probably comes from its 4f states lying too high, since divalent Yb has none."]}, "run_times": {"this_calculation": ["r²SCAN+rVV10 single point with density of states, with its SCF unconverged (32 atoms, 96 k-points, 396-point k-mesh for the density of states, spin-polarised): 44 min on 16 vCPUs (Intel Xeon).", "r²SCAN+rVV10 single point with density of states, with its SCF unconverged, 2 runs (32 atoms, 225 k-points, 396-point k-mesh for the density of states, spin-polarised): 28 to 60 min each on 32 vCPUs (Intel Xeon).", "r²SCAN+rVV10 single point with density of states (32 atoms, 96 k-points, 396-point k-mesh for the density of states, spin-polarised): 2.3 h on 32 vCPUs (Intel Xeon).", "r²SCAN+rVV10 single point with density of states, out of memory (32 atoms, 225 k-points, 396-point k-mesh for the density of states, spin-polarised): 3 s on 32 vCPUs (Intel Xeon).", "Together these used 132 vCPU-hours."]}}